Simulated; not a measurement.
{"what": "Modifying a surface, as before an etch: H replaced by Cl, on diamond(111), with one H on each top C atom", "coverage": "8 exchanges in the cell, which is 9.1 per nm², or 1/2 for each (1×1) cell of the unreconstructed face", "series": "The coverage changes, through 1, 4, 8, 12 and 16 in the cell.", "method": "Plane-wave PAW DFT in our DFT code, with a smooth cutoff centred on 570 eV, a Γ-centred 3×3 mesh, a dipole correction, and Gaussian smearing of 0.02 eV, extrapolated to zero. Slabs and gases were relaxed in r²SCAN+rVV10. RPBE, rev-vdW-DF2 and HSE06 are single points on the r²SCAN+rVV10 structures and lattice, and of those only rev-vdW-DF2 has dispersion. The cell keeps the untreated lattice, so a modified layer can be strained. Energies have no zero-point, thermal or spin–orbit terms, and none is a barrier. Each slab's energy had a search for lower electronic states, spin-polarised ones included (a lighter one in HSE06). Each gas is the lowest of a few shapes, in each functional's own lowest spin, which needn't be the measured ground state.", "starting_surface": "C₉₆H₃₂, over 87.7 Å². The slab was cut from the bulk crystal, with 3 bilayers and an H-capped back. The lowest bilayer and its H are held.", "search": "Basin hopping with short anneals, on the learned potentials PET-MAD-XS and PET-MAD-S (1.6), which have no spin, tried 15,478 structures, with the added atoms on the surface, in its bonds and beneath it. The lowest structures at a lower coverage (repeated at other sites) and with other added elements were also tried here, first on a learned potential. The surface's own atoms could move, but none was added or lost beyond the exchange, which fixes only the net composition. A structure didn't count if a molecule had come off (but for a hydride that hydrogen bonds hold), if two like added atoms had bonded, if one lay among the held atoms, or if it stood over 6 Å above the starting top. DFT calculated 15 of them and relaxed 2, with PET-MAD-S choosing the optimiser's steps. The lowest in this cell needn't be the real surface's form, nor one that it can reach.", "known_errors": "This kind's check against measurements passed for structures, and missed for energies and levels. In r²SCAN+rVV10, 25 bond lengths of adatoms on metals, Si and Ge were off by a mean 1.3% (0.03 Å), and the commonest site was right in all 30 layers, though for I on Ni(100) the lowest structure was a rebuilt one, and not the measured overlayer. It overbound H, O, Cl and I on metals by a mean 12% of the bond to the free atom (0.41 eV in 14 cases, against a mark of 8%), and by 28% in the four with a halogen. On those 14, rev-vdW-DF2 erred by 12% and RPBE by 5%. They take the lowest calculated coverage, which can be below the measured one. In r²SCAN+rVV10, eight changes of a work function, ionisation energy or electron affinity were off by a mean 38% (0.51 eV, against a mark of 25%), and 11 of 12 measured signs were right. The largest error was 87% (2.6 eV), for O on diamond, where the search found a rebuilt layer that the real surface needn't have. No binding energy was checked on a semiconductor. Against nine measured enthalpies of reactions among main-group gases, the bare electronic energies were off by a mean 2% (0.16 eV) in r²SCAN+rVV10, 8% in RPBE, 5% in rev-vdW-DF2 and 2% in HSE06. Against four of tungsten's fluorides, which also lack spin–orbit coupling, r²SCAN+rVV10 overbound by a mean 7% (0.9 eV). Removal energies haven't been checked against measurements, and aren't etch rates. They can jump by several eV between coverages, with how well the hole heals. Of about 1,600 whose remaining atoms another calculation also reached, a fifth were over 10% lower with the rest in its lowest known form. RPBE's removal energies can be far below the others'. In one test each on Si, TiN and HfO₂, relaxing the slabs in RPBE at its own volume raised them by 1, 5 and 19% (up to 0.65 eV), which closed under a fifth of that difference. A second search, twice as hard and from another seed, ended over 0.05 eV a cell above or below the first in 3 of 78 plain overlayers, and in 33 of 76 rebuilt layers. Those 33 differed by a median 3% of the mean reaction energy (0.04 eV), and four by over 10%. On the same structures and one k-point, VASP differed from our DFT code by a mean 0.7% in both 173 reaction energies (0.01 eV) and 100 removal energies (0.03 eV).", "lowest_structure_in_r²SCAN+rVV10": "The added atoms lie on the surface, and break none of its back bonds.", "reaction_energies_eV (negative is downhill)": [{"reaction": "H(surface) + HCl(g) → Cl(surface) + H₂(g)", "mean_from_the_starting_surface": {"r²SCAN+rVV10": 1.27, "RPBE": 1.72, "rev-vdW-DF2": 1.18, "HSE06": 1.59}, "methods_on_its_sign": "they agree", "mean_from_4_to_8_in_the_cell": {"r²SCAN+rVV10": 1.91, "RPBE": 2.4, "rev-vdW-DF2": 1.77, "HSE06": 2.24}}, {"reaction": "H(surface) + 1/2 Cl₂(g) → Cl(surface) + 1/2 H₂(g)", "mean_from_the_starting_surface": {"r²SCAN+rVV10": 0.31, "RPBE": 0.81, "rev-vdW-DF2": 0.31, "HSE06": 0.61}, "methods_on_its_sign": "they agree"}], "taking_off_an_atom": {"about": "The energy to take one atom of the surface into the gas, alone or with ligands from within 5 Å. PET-MAD-S ranked up to 12 unlike atoms that have enough within that reach, mostly with only their own and the nearest others, and DFT relaxed what the easiest of those left behind. That had no further search, so each value is an upper bound on its reaction's energy in this cell. A lone atom was taken from a modified site. Bonds and moves are net changes, since a like atom can drop into the hole. Only these products were tried.", "from_this_surface": [{"leaves_as": "CCl(g)", "its_unpaired_electrons_in_r²SCAN+rVV10": 1, "energy_eV": {"r²SCAN+rVV10": 8.48, "RPBE": 7.01, "rev-vdW-DF2": 8.49, "HSE06": 8.54}, "methods_on_the_sign": "they agree", "bonds_cut": {"C–C": 3}, "its_ligands": "It had 1 of its 1 ligand already.", "atoms_tried": 4, "largest_move_of_the_rest_Å": 0.42}, {"leaves_as": "CCl₂(g)", "its_unpaired_electrons_in_r²SCAN+rVV10": 0, "energy_eV": {"r²SCAN+rVV10": 7.28, "RPBE": 5.16, "rev-vdW-DF2": 7.28, "HSE06": 7.17}, "methods_on_the_sign": "they agree", "bonds_cut": {"C–Cl": 1, "C–C": 3}, "its_ligands": "It had 1 of its 2 ligands, and took 1 from other atoms.", "atoms_tried": 4, "largest_move_of_the_rest_Å": 0.42}, {"leaves_as": "CCl₄(g)", "its_unpaired_electrons_in_r²SCAN+rVV10": 0, "energy_eV": {"r²SCAN+rVV10": 6.58, "RPBE": 3.57, "rev-vdW-DF2": 6.64, "HSE06": 6.05}, "methods_on_the_sign": "they agree", "bonds_cut": {"C–Cl": 3, "C–C": 3}, "its_ligands": "It had 1 of its 4 ligands, and took 3 from other atoms.", "atoms_tried": 4, "largest_move_of_the_rest_Å": 0.44, "doubts": ["Some of these results are doubtful; see the notes after them."], "notes_on_the_results": {"doubts": ["In r²SCAN+rVV10 the program warned of: unconfirmed state.", "In RPBE the program warned of: unconfirmed state.", "In rev-vdW-DF2 the program warned of: unconfirmed state."]}}], "from_the_starting_surface": [{"leaves_as": "CH(g)", "its_unpaired_electrons_in_r²SCAN+rVV10": 1, "energy_eV": {"r²SCAN+rVV10": 11.48, "RPBE": 10.68, "rev-vdW-DF2": 11.51, "HSE06": 11.79}, "methods_on_the_sign": "they agree", "bonds_cut": {"C–C": 3}, "its_ligands": "It had 1 of its 1 ligand already.", "atoms_tried": 2, "largest_move_of_the_rest_Å": 0.11}]}, "the_modified_layer": {"about": "All in r²SCAN+rVV10, as means over each group. For the surface's own atoms, two numbers are the values before and after the modification. Bonds are judged by distance. A back bond joins two of the starting surface's atoms, other than H and terminal groups, and counts as broken once it's 25% longer or another atom has gone into it. ICOHP (more negative for a stronger covalent bond, and not a bond energy) and the bond order ICOBI come from our DFT code's own, still provisional projection, and compare only between bonds of the same elements. Bader's charges are left out where their basins are in doubt. Löwdin's depend on the projection, and show only trends.", "added_atoms": [{"atoms": "8 Cl, bonded to 1 C", "height_over_those_Å": 1.82, "Bader_charge_e": -0.25, "Löwdin_charge_e": -0.04, "Cl–C": {"length_Å": 1.84, "ICOHP_eV": -7.19, "ICOBI": 0.92}}], "lowest_and_highest_added_atom_over_the_starting_top_Å": [0.74, 0.74], "mean_distance_to_the_nearest_like_added_atom_Å": {"Cl": 2.89}, "the_surface's_atoms": [{"atoms": "8 C, bonded to 1 Cl of the added atoms", "rise_Å": 0.02, "Bader_charge_e": [0.02, 0.1], "change_of_Löwdin_charge_e": 0.19, "back_bonds_an_atom": {"before": 3.0, "kept": 3.0}, "kept_back_bonds": {"to": "C", "length_Å": [1.532, 1.538], "ICOHP_eV": [-10.78, -10.76], "ICOBI": [0.967, 0.958]}}], "broken_back_bonds_in_the_cell": 0}, "levels_eV": {"about": "The edges are the highest filled and lowest empty levels on the mesh, from the vacuum over the top face. The whole slab's are often states of its untreated back, so the upper half's take only levels with a third or more of their weight above about the starting slab's middle, and can jump by 1 eV or more as a level crosses that share. They are a thin slab's, which may be surface states, and aren't the bulk's ionisation energy or electron affinity.", "edges": {"r²SCAN+rVV10": {"before": {"whole_slab": [-3.81, -0.7], "upper_half": [-3.81, -0.7]}, "after": {"whole_slab": [-6.04, -2.88], "upper_half": [-6.04, -1.86]}}, "HSE06": {"before": {"whole_slab": [-4.24, -0.72], "upper_half": [-4.24, -0.72]}, "after": {"whole_slab": [-6.53, -2.95], "upper_half": [-6.53, -1.37]}}}, "rise_of_the_vacuum_level_over_the_held_atoms'_potential": {"r²SCAN+rVV10": 2.27, "RPBE": 2.18, "rev-vdW-DF2": 2.09, "HSE06": 2.32}}, "other_structures": {"others_that_r²SCAN+rVV10_relaxed_to_within_0.01_to_0.2_eV_a_cell": 0}, "structure": {"about": "Relaxed in r²SCAN+rVV10, in Cartesian Å, and without its 48 deepest atoms.", "cell": [[10.062, 0.0, 0.0], [-5.031, 8.714, 0.0], [0.0, 0.0, 26.0]], "added": ["Cl 2.67 6.98 9.54", "Cl 1.42 0.45 9.54", "Cl -0.16 7.54 9.54", "Cl 6.13 5.36 9.54", "Cl -1.10 4.81 9.54", "Cl 5.19 2.63 9.54", "Cl 2.36 3.18 9.54", "Cl 8.64 1.00 9.54"], "others": ["H 3.78 5.09 8.77", "H -2.50 7.27 8.77", "H 5.04 7.27 8.77", "H 1.27 5.09 8.77", "H 6.30 0.74 8.77", "H 0.01 2.91 8.77", "H 7.56 2.91 8.77", "H 3.79 0.73 8.77", "C -0.02 7.29 7.73", "C 2.49 2.94 7.73", "C 8.78 0.76 7.73", "C 2.53 7.23 7.73", "C 6.27 5.11 7.73", "C -1.24 5.05 7.73", "C 5.05 2.87 7.73", "C 1.27 0.69 7.73", "C 5.03 7.27 7.68", "C 1.26 5.09 7.68", "C 3.78 5.08 7.68", "C -2.51 7.26 7.68", "C 3.77 0.73 7.68", "C 6.30 0.72 7.68", "C 7.55 2.91 7.68", "C 0.01 2.90 7.68", "C 1.26 7.98 7.25", "C -2.51 5.80 7.25", "C 3.78 3.63 7.25", "C 0.01 1.45 7.25", "C 3.77 8.00 7.25", "C 0.00 5.82 7.25", "C 6.29 3.64 7.25", "C 2.51 1.46 7.25", "C 5.02 5.82 7.19", "C 7.54 1.46 7.19", "C 1.25 3.64 7.19", "C 2.52 5.79 7.19", "C -3.77 7.97 7.19", "C -1.27 8.00 7.19", "C 5.04 1.44 7.19", "C -1.25 3.62 7.19", "C 3.78 3.62 5.68", "C 0.00 1.44 5.68", "C -0.01 5.82 5.68", "C 1.26 7.98 5.68", "C 3.77 8.00 5.68", "C -2.51 5.80 5.68", "C 2.51 1.46 5.68", "C 6.28 3.64 5.68", "C 5.03 5.81 5.66", "C 1.26 3.63 5.66", "C 7.55 1.45 5.66", "C -1.26 7.99 5.66", "C 2.52 5.81 5.66", "C -3.77 7.99 5.66", "C 5.03 1.45 5.66", "C -1.26 3.63 5.66", "C 1.26 6.53 5.16", "C 7.54 0.00 5.16", "C 5.03 8.71 5.16", "C -1.26 6.54 5.16", "C 3.77 2.18 5.16", "C 5.03 4.36 5.16", "C 7.55 4.36 5.16", "C 1.26 2.18 5.16", "C 0.00 8.71 5.16", "C 3.77 6.54 5.16", "C -3.77 6.53 5.16", "C 2.51 0.00 5.16", "C 2.52 4.35 5.16", "C 6.29 2.18 5.16", "C -1.25 2.18 5.16", "C 0.00 4.36 5.16"]}, "run_times": ["r²SCAN+rVV10 relaxation of the starting surface in our DFT code, with other functionals' single points (128 atoms): 671 s on 16 vCPUs (AMD EPYC 9755).", "r²SCAN+rVV10 relaxations of a gas in our DFT code, with other functionals' single points, 7 runs (2 to 5 atoms): 29 to 1,543 s each on 8 vCPUs (AMD EPYC, Intel Xeon).", "relaxations with the treatment undone, on the learned potential PET-MAD-S (1.6): 174 s on 16 vCPUs (AMD EPYC 9755).", "r²SCAN+rVV10 relaxations of the surfaces that products leave behind, in our DFT code, with other functionals' single points, 2 runs (126 atoms): 3,069 to 5,033 s each on 16 vCPUs (AMD EPYC, Intel Xeon 6975P-C).", "HSE06 single points in our DFT code, from r²SCAN+rVV10's states, 2 runs (123 to 128 atoms): 67 to 97 s each on one H100.", "a look for atoms to remove, on the learned potential PET-MAD-S (1.6), 2 runs: 93 to 130 s each on 16 vCPUs (AMD EPYC 9755).", "basin hopping on the learned potentials PET-MAD-XS and PET-MAD-S (1.6), 2 runs (128 atoms): 2,699 to 2,934 s each on 16 vCPUs (AMD EPYC).", "r²SCAN+rVV10 relaxations of a coverage's candidates in our DFT code, with other functionals' single points (128 atoms): 1,121 s on 16 vCPUs (AMD EPYC).", "relaxations with a learned potential, and not DFT, 3 runs (128 atoms): 1 to 2 s each on one shared H100."]}